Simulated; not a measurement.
{"step": "CHCO* → CHC* + O*", "face": "Ir(211)", "about": "Part of a network of reactions for the thermal atomic layer deposition of Ir on itself. The slab was cut from the crystal at rev-vdW-DF2's lattice (a = 3.859 Å), and is 8.5 Å thick, with its lowest 50% of atoms held. It has (111) terraces three atoms wide, between (100) steps. In rev-vdW-DF2's tests of this slab with Cl, CO and an adatom, a finer k-mesh than the energies' moved an energy of adsorption by up to 0.008 eV (0.4%), a wider cell (where the site was the same) by 0.009 eV (0.5%), and more held layers by 0.02 eV (1.2%), where the percentages are of those energies' mean size.", "method": "Plane-wave PAW DFT in our DFT code. rev-vdW-DF2 made the structures and vibrations, from starts that learned potentials proposed, and r²SCAN+rVV10, optB88-vdW and RPBE are single points on those structures. optB88-vdW is close kin to rev-vdW-DF2, so their agreement shows little, and RPBE has no dispersion, so it binds large fragments too weakly. A star marks what is adsorbed. Each fragment is alone in its cell on a clean face, where a film that grows is crowded and rough. Energies are electronic, with no zero-point energy unless they say so. The slab is Ir72, with its lowest 36 atoms held, in a cell of 1.09 nm² by 25 Å, with a dipole correction. Its k-mesh is 2×2 shifted for structures and 3×3 shifted for energies, which are extrapolated from a Gaussian smearing of 0.2 eV. Each energy had a search for lower electronic states. rev-vdW-DF2's also tested for a magnet, and the other methods have spin only where it found one. Wavenumbers are with the slab held still, so by the reduced mass the stretch of a bond to one of its atoms is too low, by up to about half where that atom is much the lighter. Reactants and products are each at their lowest found, and apart, from runs that aren't among those timed here. Atoms count as bonded within 1.22 times the sum of their covalent radii plus 0.1 Å, and hollows of different stacking aren't told apart.", "search": "The learned potential PET-MAD began 18 scans and 40 guesses with the bonds half made, and refined the lowest, which it also tried at 24 other places. Another learned potential climbed from 32 copies of the lowest tops. DFT tried 4 of the lowest paths, and a lower one may exist. Moves between sites and conformers are taken to be faster than the step. One calculator jumped between all these structures, which is the likely cause of any warning on its trajectory's energy.", "known_errors": ["Against 15 barriers of small molecules on Ru, Rh, Ir and NiAl, derived from measurements (three are those of functionals that match molecular beams, one of them RPBE), the mean absolute error was 0.41 eV (46% of the mean size) in rev-vdW-DF2, 0.50 (55%) in r²SCAN+rVV10, 0.35 (39%) in optB88-vdW and 0.16 (18%) in RPBE. On average rev-vdW-DF2 put the 7 from the gas 0.56 eV (77%) too low, the 5 splittings on the surface 0.29 eV (31%) too low and the 3 recombinations 0.28 eV (22%) too high. In rev-vdW-DF2, 29 differences between them of over 0.2 eV (0.87 on average) were 58% off, and 86% had the right sign. So rev-vdW-DF2 missed our pass mark (0.2 eV and 25%, with differences under 50% off and 85% right in sign). RPBE met it. Trends between faces are barely tested. No measured case had a halogen, a precursor or a large ligand, or was on Mo or a silicide.", "A random 162 steps were searched again on PET-MAD alone, about three times as hard and from another seed. In rev-vdW-DF2 its top was over 0.1 eV lower (about 14% of a typical barrier) in 24, and that much higher in 11. Only 10 of the lower ones were converged saddles that lead to the products, and those were at most 0.5 eV lower.", "As a test of the program alone, VASP made r²SCAN+rVV10 single points on the same structures for 1099 steps of smaller fragments without spin. Its barriers differed from our DFT code's by a mean 0.004 eV (0.6% of their mean size), and by at most 0.03."], "outcome": "The top is a saddle that was converged on DFT's forces, with a negative curvature along its mode. DFT relaxations from its two sides gave the structures before and after it. Those could stop at 0.05 eV/Å, so either may be a shelf and no true minimum.", "top_above_the_reactants_eV": {"rev-vdW-DF2": 1.63, "r²SCAN+rVV10": 1.64, "optB88-vdW": 1.62, "RPBE": 1.73, "range": "0.11 eV, 7% of their mean size (0.02 eV without RPBE)"}, "reaction_energy_eV": {"rev-vdW-DF2": -0.58, "r²SCAN+rVV10": -0.6, "optB88-vdW": -0.57, "RPBE": -0.64, "range": "0.07 eV, 12% of their mean size (0.03 eV without RPBE)", "signs": "agree"}, "rates": {"about": "By transition-state theory, at kT/h over the highest in free energy of the top and the two sides, with no tunnelling, diffusion or count of equivalent paths. Where two fragments meet, a constant is per site, and is to be multiplied by both coverages. The adsorbate's atoms vibrate harmonically on a rigid slab, with imaginary modes and those under 50 cm⁻¹ raised to that, which understates the entropy of what is loosely bound.", "°C": [200, 300, 400], "forward": {"rev-vdW-DF2_zero_point_change_to_the_top_eV": -0.05, "rev-vdW-DF2_prefactor_over_the_top_at_300_°C_per_s": "9.8e+12", "log10_rate_constant_per_s": {"rev-vdW-DF2": [-3.8, -0.8, 1.3], "r²SCAN+rVV10": [-4.0, -1.0, 1.2], "optB88-vdW": [-3.7, -0.8, 1.3], "RPBE": [-5.0, -1.8, 0.5], "range": [1.3, 1.0, 0.8], "range_without_RPBE": [0.3, 0.2, 0.1]}}, "backward": {"rev-vdW-DF2_zero_point_change_to_the_top_eV": -0.02, "rev-vdW-DF2_prefactor_over_the_top_at_300_°C_per_s": "1.0e+13", "log10_rate_constant_per_s": {"rev-vdW-DF2": [-10.4, -6.2, -3.3], "r²SCAN+rVV10": [-10.8, -6.6, -3.6], "optB88-vdW": [-10.2, -6.1, -3.2], "RPBE": [-12.2, -7.7, -4.6], "range": [2.0, 1.6, 1.4], "range_without_RPBE": [0.6, 0.5, 0.4]}}}, "in_rev-vdW-DF2": {"apart": {"CHCO*": "C to 2 Ir (×2); O to 1 Ir", "CHC*": "C to 3 Ir; C to 2 Ir", "O*": "O to 2 Ir"}, "along_the_path": {"before": {"eV_against_the_top_on_the_structures_mesh": -0.93, "parting_C3–O4_Å": 1.35, "bonded": "C to 2 Ir (×2); O to 2 Ir"}, "top": {"eV_against_the_top_on_the_structures_mesh": 0.0, "parting_C3–O4_Å": 2.0, "bonded": "C to 2 Ir; C to 3 Ir; O to 2 Ir"}, "after": {"eV_against_the_top_on_the_structures_mesh": -0.43, "parting_C3–O4_Å": 2.95, "bonded": "C to 2 Ir; C to 3 Ir; O to 2 Ir"}}, "at_the_top": {"bonds_to_the_slab_Å": {"C1–Ir(s)": [2.03, 2.33], "C3–Ir(s)": [1.95, 2.11, 2.38], "O4–Ir(s)": [1.97, 1.98]}, "own_bonds_Å": {"C1–H2": 1.09, "C1–C3": 1.36}, "bader_charge_e": -1.0, "bader_charges_e": {"C1": -0.18, "H2": 0.14, "C3": -0.19, "O4": -0.77}, "work_function_eV": {"clean": 5.53, "with_it": 5.35}, "d_band_centre_of_the_bonded_atoms_when_clean_eV": -2.1, "largest_move_of_a_slab_atom_Å": 0.18, "wavenumbers_cm-1": "415i 169 263 368 409 444 517 551 727 940 1374 3138", "structure_Å": "C1 0.00 0.00 0.77; H2 -0.43 0.36 1.70; C3 0.09 -1.24 0.20; O4 -1.12 -2.50 1.17; Ir(s) -1.19 -0.32 -1.21; Ir(s) 1.37 0.60 -0.60; Ir(s) 1.00 -2.15 -1.25; Ir(s) -2.73 -2.12 0.09; Ir(s) -0.43 -4.00 0.08"}}, "run_times": ["a search for a fragment's poses with the learned potential PET-MAD (76 atoms): 549 s on 16 vCPUs (Intel Xeon).", "a search for a step's saddles with the learned potential PET-MAD (76 atoms): 455 s on 16 vCPUs (Intel Xeon).", "rev-vdW-DF2 search for a saddle and its ends in our DFT code, with the learned potential PET-MAD choosing the steps, 2 runs (76 atoms): 441 to 1,276 s each on 16 vCPUs (AMD EPYC).", "rev-vdW-DF2 relaxation of a slab in our DFT code (72 atoms): 37 s on 16 vCPUs (AMD EPYC).", "rev-vdW-DF2 single point on a slab in our DFT code, with a search for lower electronic states, 3 runs (72 to 76 atoms): 23 to 1,424 s each on 16 vCPUs (AMD EPYC, Intel Xeon).", "r²SCAN+rVV10 single point on a slab in our DFT code, with a search for lower electronic states, 2 runs (72 to 76 atoms): 120 to 295 s each on 16 vCPUs (AMD EPYC, Intel Xeon).", "optB88-vdW single point on a slab in our DFT code, with a search for lower electronic states, 2 runs (72 to 76 atoms): 48 to 179 s each on 16 vCPUs (AMD EPYC, Intel Xeon).", "RPBE single point on a slab in our DFT code, with a search for lower electronic states, 2 runs (72 to 76 atoms): 37 to 67 s each on 16 vCPUs (AMD EPYC, Intel Xeon).", "searches for saddles and their ends with a learned potential, and not DFT (76 atoms): 18 s on one shared H100.", "rev-vdW-DF2 force constants of an adsorbate by finite differences in our DFT code (76 atoms): 522 s on 16 vCPUs (AMD EPYC)."]}